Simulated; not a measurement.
{"formula": "V4Ni5", "space_group": "I4/mmm", "property": "optical response and colour of a metal", "method": {"name": "r²SCAN", "program": "dft", "known_error": "In our tests on 21 metals, its reflectance near 633 nm missed the measured one by 4 percentage points in the median, but by 19 to 28 in copper, TiN and AuAl₂, and in an earlier test by 38 in VN."}, "notes": ["The spectrum is that of independent particles, without local fields or spin–orbit coupling. The free electrons' damping isn't calculated, but taken as 0.1 eV. The transitions between bands are smeared by 0.1 eV, and their lifetimes, which would smooth peaks and dips, are left out.", "A reflectance is a flat surface's at normal incidence, and the colour is that of its mirror reflection in daylight. They and ε are means over polarisations. The film is free-standing and has that mean ε, and the sunlight is AM1.5G. The sphere is far smaller than the wavelength, and a value for a range is a mean over photon energy.", "These are the figures of the magnetic order that is given, and can change much with that order. The plasma energy and colour can be far off if the moments are false. Its magnetic order, with its orbitals, has less symmetry than the structure, and so adds to any difference between polarisations. Domains, or warmth, would average that part out.", "The lowest plasmon is taken as the first energy at which ε₁ rises through zero with an ε₂ under 2, or under 5 if that zero is sharp. The strongest peak of energy loss can lie far higher. Over 8 eV ε₁ often grazes zero, so the plasmon can be many eV wide, and another zero could have counted. Its energy hasn't been tested against measurement.", "The remaining notes are on the crystal's structure and ground state.", "r²SCAN can give a metal moments that are too large, or that the real one lacks, and can choose the wrong order."], "values": {"unscreened_plasma_energy_of_free_electrons_eV": 2.52, "polarisation_of_plasmon_and_onset": "along c", "lowest_plasmon_eV": 13.15, "interband_onset_eV": null, "reflectance_percent": {"450 nm": 63, "550 nm": 65, "633 nm": 63, "650 nm": 63}, "permittivity_at_633_nm": {"ε1": 2.3, "ε2": 40}, "interband_ε2": {"0.5 eV": 95, "0.75 eV": 57, "1 eV": 47, "1.25 eV": 47, "1.5 eV": 41, "2 eV": 40, "3 eV": 23, "5 eV": 8.4}, "colour_CIELAB": {"L*": 84, "a*": -1, "b*": 1, "C*": 2}, "sunlight_absorbed_by_an_opaque_piece_percent": 36, "daylight_through_a_10_nm_film_percent": 11, "width_of_hyperbolic_range_eV": null, "absorption_of_a_small_sphere_in_water_um2_per_um3": {"400 to 700 nm": 8.7, "700 to 1350 nm": 3.1}, "mean_interband_ε2_from_800_to_2500_nm": 53}, "structure": {"cell": {"a": 7.854, "c": 3.386}, "sites": [["V", "8i", 0.3254, 0, 0], ["Ni", "2a", 0, 0, 0], ["Ni", "8h", 0.3365, 0.3365, 0]], "relaxed_in": "r²SCAN", "starting_structure": "a calculated one from the Alexandria database"}, "ground_state": {"method": "r²SCAN", "program": "dft", "energy_above_hull_meV_per_atom": 85, "magnetic_order": "antiferromagnetic"}, "notes_on_the_results": {"notes": ["The free electrons' plasma energy is 2.52 eV (2.4 across c and 2.8 along c). The plasmon is given for light polarised along c, where the crystal conducts best. That polarisation's ε₁ first rises through zero at 0.85 eV, but with an ε₂ of 45 that is too damped to count as a plasmon. The lowest zero that is sharp, or has little loss, is the plasmon at 13.15 eV.", "For light polarised along c, the ε₂ of the transitions between bands is already over 1 at 0.3 eV, the lowest energy that is looked at, so no onset is given. A clear window, in which it stays under 1 just above the plasmon, is looked for only where the plasmon lies under 5 eV.", "At 633 nm, depending on the polarisation, it reflects 62% across c and 66% along c, a contrast of 4 points.", "The absorption of a small sphere of it in water has no strong, clear peak between 0.5 and 5 eV, but rises to 57 μm² per μm³ by 5 eV. The sphere's plasmon needs ε₁ near −3.5 and a small ε₂.", "From 1.40 eV to 1.57 eV, ε₁ is negative for one polarisation and positive for another, and that is the widest of several such stretches. But to count as hyperbolic it has to be larger in size than ε₂ in both, and no such range is 0.05 eV wide. Within that stretch it comes nearest at 1.52 eV, where ε is 2.8 + 39i across c and 16 + 44i along c.", "The order of its spins splits polarisations that the structure makes alike, so its contrast between polarisations and any hyperbolic range may owe something to that order, and aren't given as values."]}, "run_times": {"this_property": ["r²SCAN single point with independent-particle optics (9 atoms, 900 k-points, 450-point k-mesh for the optics, 152 bands, k·p interpolation between the k-points, spin-polarised): 62 s on 16 vCPUs (AMD EPYC)."]}}